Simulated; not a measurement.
{"formula": "Sc3In", "space_group": "P6_3/mmc", "property": "sound speeds, the Debye temperature, and rough estimates of the thermal conductivity", "method": {"name": "Christoffel's equation for sound, starting from the crystal as relaxed in SCAN", "program": "VASP 6.6.1", "run_in": "SCAN", "by_quantity": ["Debye temperature, longitudinal speed of sound, transverse speed of sound: SCAN, from the elastic constants"], "in_general": "The elastic constants, from strained cells in the ground state's own method, give the speeds and the Debye temperature. Cahill's model gives the conductivity of a glass, and Slack's formula a rough one for the crystal, with no scattering calculated and the anharmonicity guessed from Poisson's ratio. In our test on 51 measured crystals, with r²SCAN's elastic constants, Slack's was typically off by a factor of 2.6, either way. The ground state's own program gives the stresses. Our own scripts fit the elastic constants to them, and apply the published formulas."}, "structure": {"cell": {"a": 6.37, "c": 5.212}, "sites": [["Sc", "6h", 0.8307, 0.6614, 0.25], ["In", "2c", "1/3", "2/3", 0.25]], "relaxed_in": "SCAN", "starting_structure": "a measured one from the Crystallography Open Database"}, "values": {"longitudinal_sound_speed_of_a_polycrystal_in_km/s": 5.25, "shear_sound_speed_of_a_polycrystal_in_km/s": 3.06, "Debye_mean_of_the_sound_speeds_in_km/s": 3.39, "highest_sound_speed_in_any_direction_in_km/s": 5.47, "lowest_sound_speed_in_any_direction_in_km/s": 2.88, "acoustic_impedance_of_a_polycrystal_in_MRayl": 23.8, "Debye_temperature_from_the_elastic_constants_in_K": 356, "least_lattice_thermal_conductivity_at_300_K_by_Cahill's_model_in_W/(m_K)": 0.72, "lattice_thermal_conductivity_at_300_K_by_Slack's_formula_in_W/(m_K)": null}, "notes_on_the_results": {"notes": ["Sound, from the elastic constants by VASP's SCAN: in a polycrystal 5.25 km/s lengthwise and 3.06 in shear, from a bulk modulus of 68.1 GPa, a shear modulus of 42.5 GPa and a density of 4.53 g/cm³. Its acoustic impedance is 23.8 MRayl.", "The three waves' speeds in km/s are 5.17, 3.14 and 2.88 along a; 5.47, 3.14 and 3.14 along c. Over all directions they range from 2.88 to 5.47.", "Debye temperature: 356 K, from a mean speed of 3.39 km/s, which is over the single crystal's directions and weights the slowest waves most.", "Cahill's model gives 0.72 W/(m K) at 300 K for the conductivity that its lattice would have as a glass, which is roughly the least that it could have.", "In SCAN it is a metal, whose electrons carry and scatter heat, so Slack's estimate is left out."]}, "run_times": {"this_calculation": ["The learned potential PET-OMat, finite-difference Hessian to precondition DFT's relaxation, 5 runs (8 atoms): 12 to 13 s each on 4 vCPUs (AMD EPYC), summing to 64 s.", "VASP, SCAN relaxation in a fixed cell for the elastic constants, 5 runs (8 atoms, 1,573 k-points, spin-polarised): from 14 min (2 steps) to 2.6 h (4 steps) on 32 vCPUs (AMD EPYC), summing to 5.9 h.", "Together these used 190 vCPU-hours."]}}